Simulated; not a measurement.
{"series": "Guests put into the same voids of amorphous Ru₃₇Ta₃₇N₂₆, in which only the guest changes", "guest": "Ag", "host": "amorphous Ru₃₇Ta₃₇N₂₆", "what": "One extra Ag atom, put in turn into each cell's roomiest void and the roomiest that lies 4.5 Å or more from that, and the lowest way that was found out of the place in which it comes to rest. That can be the site of a host atom, which it has pushed away. These are single hops, often uphill or with neighbours moving too, and not a path across the film.", "method": "Plane-wave PAW DFT in our DFT code, in neutral cells at the host's own lattice, with a Gaussian smearing of 0.1 eV and no vibrational terms. r²SCAN relaxed the atoms to about 0.025 eV/Å, and ran climbing-image elastic bands to 0.06, at the one k-point (¼, ¼, ¼) and without the program's default test that a top has only one unstable direction. Its energies are single points with a search for lower electronic states, on a shifted 2×2×2 mesh, with a smooth cutoff centred on 510 eV, and are extrapolated to no smearing. PBEsol and RPBE have the same structures, scaled to the host's volume in that functional, with no relaxation or search of their own, so a very low barrier can come out negative. They start from r²SCAN's state, or for a foreign guest from V to Ni afresh, with a moment on it.", "search": "The learned potential PET-MAD-S 1.6 let the guest fall, up to six times, to any lower state that it found within 2 Å or behind a barrier under 0.3 eV. It then pulled it in up to 16 directions until it rested in a well 2 Å or more away, and relaxed up to six of those paths. r²SCAN ran up to four of the lowest. From r²SCAN's start, another learned potential then made bands to up to 32 points around the guest, and r²SCAN ran up to three of the lowest. Where r²SCAN met a lower start, both searches proposed again from there, for up to six rounds in all. r²SCAN's lowest band from the last start that moves the guest 1.8 Å or more is given, with any that ends in a well preferred.", "definitions": "The solution energy is the cell's with the guest, less the host's and that of an atom of the guest's element. Where the host relaxed to a lower state once the guest was taken out, that state is the reference (host_settled_by_eV). The barrier is the path's top over its start, and the top over the element is the sum of those two. Any settling of the glass along the path counts in its top and end. An element's reference is its crystal, relaxed in each functional: face-centred cubic Ag. A rate is (kT/h) exp(−barrier/kT), with that prefactor assumed, for a guest that is already at the start. It ignores the hop back, and so is no rate of diffusion. Neighbours lie within 0.45 Å of the sum of the two covalent radii. Charges and volumes are Bader's, and are null where the program warned of unstable basins at or beside the guest, and for Be, whose charges proved erratic. Moments are Hirshfeld's, and in a host that is otherwise no magnet a small one on the cell alone may be an artefact. atoms_near lists those within 3.6 Å of the guest, by their x, y and z from it in Å. band is at the one k-point, and gives each image's distance of the guest from its start in Å, and its energy in eV. Of the other bands, an unfinished one was usually stopped as too high, so its top is no saddle, and one to no well ends under 0.05 eV below its top. band's_warnings are the program's own codes. estimated_change_at_a_relaxed_volume_eV comes from the pressures and the bulk modulus, and isn't included in any value.", "lab_check": "This missed its check. It rests on three loose measurements of Cu's activation energy, with a mark of 25% on average. The last probably includes the energy of solution, and our mean top over the element is 58% under it. We found no value that we could use for amorphous Ta–N, Ta–Si–N, Ti–Si–N, W–N or a carbide. In 32 scored cases in metallic glasses the same barrier was on average 53% off, and too low in all. So these single hops' barriers and rates shouldn't be taken for those of long-range diffusion. No solution energy was checked.", "known_errors": "Sites differ, so in nitrides and carbides a case's mean solution energy has a standard error of about 0.24 eV (34% of its typical size), and its mean barrier one of 0.23 eV (18%). In other hosts those are 0.16 eV (26%) and 0.18 eV (16%). A missed path leaves a barrier too high, and a missed site leaves a solution energy too high and usually its barrier too low. A settling of the glass that no run exposed counts as binding, and leaves a solution energy too low. The later rounds of the search lowered the first round's top by over 0.1 eV in 161 of 791 voids. In 5% of hops the motion across the top is chiefly the host's, so the barrier of the guest's own step may differ. In 15 cases, a search twice as hard from another seed moved 90 solution energies by a mean of 0.24 eV (31% of their mean size): 22 down and 14 up by over 0.1 eV, and at worst by 2.0. It moved 88 barriers by a mean of 0.29 eV (22% of their mean size): 22 down and 24 up by over 0.1 eV, and at worst by 2.5. It moved those 15 cases' mean barriers by a mean of 0.16 eV (12% of their mean size). Going from the one k-point to the mesh moved 1309 barriers of voids and vacancies by a mean of 0.05 eV (5% of their mean size), and a 3×3×3 mesh then moved 16 voids' barriers by a mean of 0.02 eV (1% of their mean size). VASP's r²SCAN, on the same structures, differed from 23 barriers by a mean of 0.005 eV (0.5% of their mean size). The test of a top's order left 13 voids' barriers unchanged, 12 of them in metallic glasses. Three more, in trial cells of nitrides, gave no comparison, as the repeat found a lower start. No larger cell was tried.", "the_host": {"cells": "3 periodic cells with no surface, chosen from four or five for a low energy and no strong Bragg peak, though so small a cell can be partly ordered or demixed. Learned potentials quenched them from the melt (NEP89, under 1 GPa, at about 40 and 100 K/ps), with springs to keep hot anions from pairing. The learned PET-MAD-S 1.6 annealed each briefly and kept whichever of 540 or more local disturbances, swaps of unlike atoms among them, lowered it, and r²SCAN relaxed it to about zero stress. Such a glass can still settle further, and a deposited film can be more porous, less pure or crystalline.", "atoms_in_a_cell": {"N": 28, "Ru": 40, "Ta": 40}, "in_r²SCAN_without_spin": {"density_g_cm3": 13.24, "one_cell's_rough_bulk_modulus_GPa": 230, "states_at_the_Fermi_level_per_eV_and_atom": 0.48, "mean_Bader_charges_e": {"N": -1.59, "Ru": -0.57, "Ta": 1.68}}}, "over_the_voids": {"solution_energy_eV": {"count": 6, "mean": {"r²SCAN": 2.36, "PBEsol": 2.04, "RPBE": 2.33}, "r²SCAN's_range": [0.96, 3.8], "r²SCAN's_standard_error": 0.41, "methods'_agreement_beyond_0.05_eV": {"on_each_member's_sign": {"agree": 6, "disagree": 0}, "on_each_pair's_order": {"agree": 14, "disagree": 1}}}, "barrier_eV": {"count": 6, "mean": {"r²SCAN": 1.63, "PBEsol": 1.55, "RPBE": 1.5}, "r²SCAN's_range": [0.53, 2.57], "r²SCAN's_standard_error": 0.29, "methods'_agreement_beyond_0.05_eV": {"on_each_member's_sign": {"agree": 6, "disagree": 0}, "on_each_pair's_order": {"agree": 13, "disagree": 2}}}, "top_over_the_element_eV": {"count": 6, "mean": {"r²SCAN": 3.99, "PBEsol": 3.59, "RPBE": 3.84}, "r²SCAN's_range": [2.84, 5.84], "r²SCAN's_standard_error": 0.43, "methods'_agreement_beyond_0.05_eV": {"on_each_member's_sign": {"agree": 6, "disagree": 0}, "on_each_pair's_order": {"agree": 13, "disagree": 0, "too_close_to_tell": 2}}}}, "voids": [{"cell": 1, "solution_energy_eV": {"r²SCAN": 2.15, "PBEsol": 1.39, "RPBE": 2.01}, "barrier_eV": {"r²SCAN": 1.21, "PBEsol": 1.36, "RPBE": 0.98}, "top_over_the_element_eV": {"r²SCAN": 3.35, "PBEsol": 2.75, "RPBE": 2.99}, "end_over_start_eV": {"r²SCAN": 0.67, "PBEsol": 0.79, "RPBE": 0.45}, "log10_of_the_hop's_rate_per_s": {"100 °C": {"r²SCAN": -3.4, "PBEsol": -5.5, "RPBE": -0.4, "spread": 5.1}, "400 °C": {"r²SCAN": 4.1, "PBEsol": 3.0, "RPBE": 5.8, "spread": 2.8}}, "in_r²SCAN": {"start's_distance_from_the_void_Å": 0.8, "at_the_start": {"neighbours": {"N": {"count": 1, "shortest_Å": 2.56, "mean_Å": 2.56}, "Ru": {"count": 5, "shortest_Å": 2.64, "mean_Å": 2.74}, "Ta": {"count": 4, "shortest_Å": 2.61, "mean_Å": 2.8}}, "charge_e": -0.32, "volume_Å³": 15.9, "moment_μB": 0.0, "atoms_near": "N -1.42 2.14 0.00; Ta 0.30 -2.59 -0.03; Ru 0.33 2.31 -1.22; Ru 1.00 -0.20 2.45; Ta -1.00 1.48 1.97; Ru -1.02 -1.16 -2.20; Ru -2.76 -0.07 -0.29; N 1.92 -1.80 -0.92; N -0.10 0.64 -2.84; Ta 1.81 -0.09 -2.27; Ru -1.63 -1.76 1.69; Ta 2.96 -0.49 0.42; N 1.01 1.98 2.12; N -1.45 -2.87 -1.14"}, "host_atoms_displaced_over_1_Å_at_the_start": {"N": 1}, "rise_in_the_cell's_pressure_on_insertion_GPa": 1.53, "estimated_change_at_a_relaxed_volume_eV": {"solution_energy": -0.04, "barrier": -0.17}, "at_the_top": {"neighbours": {"Ru": {"count": 3, "shortest_Å": 2.59, "mean_Å": 2.68}, "Ta": {"count": 5, "shortest_Å": 2.52, "mean_Å": 2.84}}, "charge_e": -0.62, "volume_Å³": 18.5, "moment_μB": 0.0, "atoms_near": "Ta -0.91 2.27 0.64; Ta -0.03 -2.00 -1.57; Ru 1.73 0.96 1.68; Ru -2.14 -1.46 0.49; Ru 2.17 -1.52 0.90; Ta 2.65 0.33 -0.90; N 1.59 -1.08 -2.28; Ta -1.51 -0.30 2.68; N 0.97 -2.95 -0.01; Ta -0.17 -2.75 1.72; N 1.08 2.97 1.01; N -1.69 2.59 -1.25; Ru -2.98 0.51 -1.51; N -2.37 1.55 2.11"}, "moving_most_across_the_top": "the guest", "at_the_end": {"neighbours": {"Ru": {"count": 5, "shortest_Å": 2.64, "mean_Å": 2.75}, "Ta": {"count": 5, "shortest_Å": 2.61, "mean_Å": 2.8}}, "charge_e": -0.66, "volume_Å³": 18.3, "moment_μB": 0.0}, "jump_Å": 2.31, "neighbours_left_behind": 5, "other_atoms_that_moved_over_1_Å": ["Ru 2.1", "N 1.0"], "band": [[0.0, 0.0], [0.1, 0.28], [0.1, 0.3], [0.1, 0.4], [0.4, 0.61], [0.9, 1.0], [1.5, 1.22], [1.8, 1.14], [2.1, 1.09], [2.3, 0.84], [2.3, 0.64]], "other_bands'_tops_eV": ["1.51 (unfinished)", "3.93 (unfinished)", "6.74 (unfinished)"], "moved_with_spin": false, "rise_in_the_cell's_pressure_from_start_to_top_GPa": 1.86}}, {"cell": 1, "took_the_site_of_a_host_atom": "N", "solution_energy_eV": {"r²SCAN": 3.8, "PBEsol": 3.48, "RPBE": 3.56}, "barrier_eV": {"r²SCAN": 2.04, "PBEsol": 1.87, "RPBE": 1.82}, "top_over_the_element_eV": {"r²SCAN": 5.84, "PBEsol": 5.35, "RPBE": 5.39}, "end_over_start_eV": {"r²SCAN": 1.72, "PBEsol": 1.56, "RPBE": 1.62}, "log10_of_the_hop's_rate_per_s": {"100 °C": {"r²SCAN": -14.6, "PBEsol": -12.4, "RPBE": -11.7, "spread": 2.9}, "400 °C": {"r²SCAN": -2.1, "PBEsol": -0.9, "RPBE": -0.5, "spread": 1.6}}, "in_r²SCAN": {"start's_distance_from_the_void_Å": 2.2, "at_the_start": {"neighbours": {"N": {"count": 1, "shortest_Å": 2.58, "mean_Å": 2.58}, "Ru": {"count": 1, "shortest_Å": 2.65, "mean_Å": 2.65}, "Ta": {"count": 6, "shortest_Å": 2.62, "mean_Å": 2.71}}, "charge_e": -0.68, "volume_Å³": 18.4, "moment_μB": 0.0, "atoms_near": "N -0.41 2.54 -0.26; Ta -1.25 1.72 1.52; Ru -1.96 -0.93 1.51; Ta 0.39 -2.13 1.54; N 2.06 -1.64 -0.45; Ta 0.00 1.55 -2.21; Ta 2.60 0.43 -0.71; Ta 0.85 -1.50 -2.14; Ta -2.52 -0.65 -1.09; N -0.80 -0.37 -3.02; N 2.07 -1.21 2.21; N 2.12 1.70 1.92"}, "host_atoms_displaced_over_1_Å_at_the_start": {"N": 1}, "rise_in_the_cell's_pressure_on_insertion_GPa": 3.76, "estimated_change_at_a_relaxed_volume_eV": {"solution_energy": -0.26, "barrier": -0.05}, "at_the_top": {"neighbours": {"N": {"count": 1, "shortest_Å": 2.2, "mean_Å": 2.2}, "Ru": {"count": 4, "shortest_Å": 2.66, "mean_Å": 2.88}, "Ta": {"count": 5, "shortest_Å": 2.5, "mean_Å": 2.72}}, "charge_e": -0.59, "volume_Å³": 17.0, "moment_μB": 0.0, "atoms_near": "N -1.64 1.38 0.49; Ta 1.50 -1.48 1.34; Ta -1.44 0.55 -2.08; Ru 1.29 1.77 -1.51; Ru 2.30 0.95 1.15; Ta 0.05 2.37 1.46; Ru 1.25 -0.93 -2.32; Ta -0.34 -2.53 -1.26; Ta -2.07 -0.04 1.99; N 0.52 -3.09 0.42; N 1.39 0.15 2.95; Ru -1.24 2.98 -0.74; N -2.06 -1.53 -2.16; Ru 3.30 -0.06 -0.99"}, "moving_most_across_the_top": "the guest", "at_the_end": {"neighbours": {"N": {"count": 1, "shortest_Å": 2.23, "mean_Å": 2.23}, "Ru": {"count": 4, "shortest_Å": 2.55, "mean_Å": 2.75}, "Ta": {"count": 5, "shortest_Å": 2.47, "mean_Å": 2.7}}, "charge_e": -0.68, "volume_Å³": 16.4, "moment_μB": 0.0}, "jump_Å": 2.12, "neighbours_left_behind": 3, "other_atoms_that_moved_over_1_Å": ["Ta 1.5", "Ru 1.1"], "band": [[0.0, 0.0], [0.4, 0.36], [0.6, 1.43], [1.2, 1.74], [1.5, 1.91], [1.9, 2.11], [2.1, 1.78]], "other_bands'_tops_eV": ["2.13", "1.48 (to no well)", "2.94 (unfinished)"], "proposed_paths_that_gave_no_band": 1, "moved_with_spin": false, "rise_in_the_cell's_pressure_from_start_to_top_GPa": 0.35}}, {"cell": 2, "solution_energy_eV": {"r²SCAN": 0.96, "PBEsol": 0.66, "RPBE": 1.03}, "barrier_eV": {"r²SCAN": 1.88, "PBEsol": 1.87, "RPBE": 1.91}, "top_over_the_element_eV": {"r²SCAN": 2.84, "PBEsol": 2.53, "RPBE": 2.94}, "end_over_start_eV": {"r²SCAN": 1.47, "PBEsol": 1.38, "RPBE": 1.5}, "log10_of_the_hop's_rate_per_s": {"100 °C": {"r²SCAN": -12.5, "PBEsol": -12.3, "RPBE": -12.9, "spread": 0.6}, "400 °C": {"r²SCAN": -0.9, "PBEsol": -0.8, "RPBE": -1.1, "spread": 0.3}}, "in_r²SCAN": {"start's_distance_from_the_void_Å": 0.8, "at_the_start": {"neighbours": {"N": {"count": 1, "shortest_Å": 2.47, "mean_Å": 2.47}, "Ta": {"count": 6, "shortest_Å": 2.78, "mean_Å": 2.92}}, "charge_e": -0.08, "volume_Å³": 18.6, "moment_μB": 0.0, "atoms_near": "N -0.80 -0.14 2.33; N -0.67 -1.35 -2.19; N 1.64 0.10 -2.18; Ta -0.37 0.66 -2.67; N 1.52 -1.63 1.69; Ta -2.55 0.48 1.29; Ta 1.38 0.27 2.55; Ta -0.60 2.87 -0.01; Ta 2.09 1.82 -0.99; N -2.94 -0.36 -0.51; Ta -0.52 -2.17 2.11; N -0.18 -3.08 0.31; N 0.28 2.49 -1.84; Ru 1.43 2.73 1.57"}, "host_atoms_displaced_over_1_Å_at_the_start": {}, "rise_in_the_cell's_pressure_on_insertion_GPa": 0.57, "estimated_change_at_a_relaxed_volume_eV": {"solution_energy": -0.01, "barrier": -0.05}, "at_the_top": {"neighbours": {"N": {"count": 4, "shortest_Å": 2.05, "mean_Å": 2.3}, "Ru": {"count": 1, "shortest_Å": 3.16, "mean_Å": 3.16}, "Ta": {"count": 6, "shortest_Å": 2.66, "mean_Å": 2.96}}, "charge_e": 0.31, "volume_Å³": 16.4, "moment_μB": 0.0, "atoms_near": "N -1.40 1.42 -0.45; N 1.46 -1.52 0.44; N 0.91 0.24 -2.25; N -0.82 -1.41 2.00; Ta 1.14 -0.55 2.34; Ta -1.18 0.10 -2.43; Ta 1.41 -1.73 -1.58; Ta -0.99 2.22 1.43; N 0.81 1.56 2.32; N -2.78 -0.68 -1.32; Ru -1.79 -2.42 -0.97; Ta 0.15 -3.14 0.82; Ta -3.45 0.95 -0.30"}, "moving_most_across_the_top": "the guest", "at_the_end": {"neighbours": {"N": {"count": 3, "shortest_Å": 2.09, "mean_Å": 2.24}, "Ru": {"count": 1, "shortest_Å": 2.65, "mean_Å": 2.65}, "Ta": {"count": 7, "shortest_Å": 2.76, "mean_Å": 2.92}}, "charge_e": 0.16, "volume_Å³": 15.5, "moment_μB": 0.0}, "jump_Å": 3.12, "neighbours_left_behind": 5, "other_atoms_that_moved_over_1_Å": [], "band": [[0.0, 0.0], [0.4, 0.18], [1.0, 0.85], [1.6, 1.54], [2.3, 1.89], [2.8, 1.64], [3.1, 1.48]], "other_bands'_tops_eV": ["1.89", "3.34 (unfinished)"], "moved_with_spin": false, "rise_in_the_cell's_pressure_from_start_to_top_GPa": 1.04}}, {"cell": 2, "solution_energy_eV": {"r²SCAN": 3.0, "PBEsol": 2.82, "RPBE": 3.1}, "barrier_eV": {"r²SCAN": 0.53, "PBEsol": 0.39, "RPBE": 0.45}, "top_over_the_element_eV": {"r²SCAN": 3.53, "PBEsol": 3.21, "RPBE": 3.55}, "end_over_start_eV": {"r²SCAN": -0.21, "PBEsol": -0.62, "RPBE": -0.37}, "log10_of_the_hop's_rate_per_s": {"100 °C": {"r²SCAN": 5.7, "PBEsol": 7.7, "RPBE": 6.8, "spread": 2.0}, "400 °C": {"r²SCAN": 9.2, "PBEsol": 10.2, "RPBE": 9.8, "spread": 1.0}}, "in_r²SCAN": {"start's_distance_from_the_void_Å": 0.2, "at_the_start": {"neighbours": {"N": {"count": 4, "shortest_Å": 2.2, "mean_Å": 2.32}, "Ru": {"count": 1, "shortest_Å": 3.25, "mean_Å": 3.25}, "Ta": {"count": 9, "shortest_Å": 2.64, "mean_Å": 3.1}}, "charge_e": 0.37, "volume_Å³": 14.3, "moment_μB": 0.0, "atoms_near": "N 0.86 1.56 1.29; N -0.18 -1.03 -1.96; N -2.10 0.70 -0.44; N 0.19 -2.14 1.43; Ta 0.98 -2.36 -0.67; N -1.46 0.14 2.22; N 2.11 1.15 -1.23; Ta -1.39 2.05 1.07; Ta 2.22 -0.03 1.72; Ta -2.17 -1.16 -1.85; Ta 1.22 0.22 -2.83; Ta 1.46 2.83 -0.23; Ru 3.06 -0.62 -0.93; N -0.73 3.17 -0.65; Ta -3.15 -0.43 1.11; Ta -1.92 2.04 -2.06; N 2.88 -1.82 0.78; N -0.03 1.92 -2.93; Ta -0.66 -1.46 3.12"}, "host_atoms_displaced_over_1_Å_at_the_start": {}, "rise_in_the_cell's_pressure_on_insertion_GPa": 1.78, "estimated_change_at_a_relaxed_volume_eV": {"solution_energy": -0.07, "barrier": -0.01}, "at_the_top": {"neighbours": {"N": {"count": 4, "shortest_Å": 2.16, "mean_Å": 2.3}, "Ru": {"count": 1, "shortest_Å": 2.92, "mean_Å": 2.92}, "Ta": {"count": 7, "shortest_Å": 2.6, "mean_Å": 2.89}}, "charge_e": 0.15, "volume_Å³": 14.3, "moment_μB": 0.0, "atoms_near": "N 1.35 -1.05 1.31; N -0.50 1.22 1.92; N -1.15 1.88 -0.84; N 0.83 0.15 -2.21; Ta 2.10 -1.18 -1.00; Ta -2.34 0.76 0.91; Ta -1.19 0.03 -2.35; Ta 0.02 -2.69 0.72; Ru -2.41 -1.62 -0.22; Ta 0.30 -0.36 2.95; Ta -0.32 3.00 0.65; N 1.74 2.57 0.90; Ru -0.39 -2.79 -1.84; Ta 3.09 1.02 1.35"}, "moving_most_across_the_top": "the guest", "at_the_end": {"neighbours": {"N": {"count": 2, "shortest_Å": 2.28, "mean_Å": 2.43}, "Ru": {"count": 3, "shortest_Å": 2.68, "mean_Å": 2.9}, "Ta": {"count": 5, "shortest_Å": 2.59, "mean_Å": 2.67}}, "charge_e": -0.25, "volume_Å³": 15.3, "moment_μB": 0.0}, "jump_Å": 2.21, "neighbours_left_behind": 9, "other_atoms_that_moved_over_1_Å": [], "band": [[0.0, 0.0], [0.5, 0.06], [1.0, 0.34], [1.5, 0.56], [1.8, 0.41], [2.2, 0.01], [2.2, 0.03], [2.2, -0.03], [2.2, -0.07]], "other_bands'_tops_eV": ["0.56", "0.68", "1.19 (unfinished)"], "moved_with_spin": false, "rise_in_the_cell's_pressure_from_start_to_top_GPa": 0.07}}, {"cell": 3, "solution_energy_eV": {"r²SCAN": 1.61, "PBEsol": 1.46, "RPBE": 1.74}, "barrier_eV": {"r²SCAN": 2.57, "PBEsol": 2.5, "RPBE": 2.41}, "top_over_the_element_eV": {"r²SCAN": 4.18, "PBEsol": 3.96, "RPBE": 4.15}, "end_over_start_eV": {"r²SCAN": 1.15, "PBEsol": 1.21, "RPBE": 1.03}, "log10_of_the_hop's_rate_per_s": {"100 °C": {"r²SCAN": -21.8, "PBEsol": -20.9, "RPBE": -19.7, "spread": 2.1}, "400 °C": {"r²SCAN": -6.1, "PBEsol": -5.6, "RPBE": -4.9, "spread": 1.2}}, "in_r²SCAN": {"start's_distance_from_the_void_Å": 1.2, "at_the_start": {"neighbours": {"N": {"count": 3, "shortest_Å": 2.25, "mean_Å": 2.48}, "Ru": {"count": 2, "shortest_Å": 2.88, "mean_Å": 3.09}, "Ta": {"count": 8, "shortest_Å": 2.73, "mean_Å": 2.97}}, "charge_e": -0.08, "volume_Å³": 16.1, "moment_μB": 0.0, "atoms_near": "N 2.20 0.49 0.02; N -2.27 0.97 -0.71; N 0.29 -0.61 -2.51; Ta -2.56 -0.39 0.86; Ta 0.06 -2.02 1.89; Ta -1.73 -0.34 -2.19; Ru -1.42 -2.48 -0.35; Ta 2.24 -1.18 -1.50; N 1.71 -2.33 0.58; Ta 1.52 1.54 2.03; N 1.46 -0.50 2.54; Ta -1.50 2.54 0.44; Ta 1.83 2.10 -1.19; N -1.29 -0.68 2.66; N 0.02 2.91 -0.91; Ru -1.42 1.33 2.65; Ta 3.20 -0.89 1.28"}, "host_atoms_displaced_over_1_Å_at_the_start": {"N": 1}, "rise_in_the_cell's_pressure_on_insertion_GPa": 2.21, "estimated_change_at_a_relaxed_volume_eV": {"solution_energy": -0.09, "barrier": -0.1}, "at_the_top": {"neighbours": {"N": {"count": 4, "shortest_Å": 2.09, "mean_Å": 2.38}, "Ru": {"count": 1, "shortest_Å": 2.91, "mean_Å": 2.91}, "Ta": {"count": 6, "shortest_Å": 2.53, "mean_Å": 2.91}}, "charge_e": 0.09, "volume_Å³": 15.9, "moment_μB": 0.0, "atoms_near": "N -0.34 -2.06 -0.12; N -0.14 2.22 0.66; Ta 1.82 1.67 0.53; N -2.40 0.22 0.78; N 1.99 -0.03 1.62; Ta -2.20 -1.15 -0.80; Ta 1.85 -2.01 0.03; Ta -0.66 2.32 -1.48; Ru -0.60 -0.02 -2.85; N 1.06 1.08 -2.52; Ta -1.72 1.83 1.96; Ta 2.95 0.44 -1.93"}, "moving_most_across_the_top": "the guest", "at_the_end": {"neighbours": {"N": {"count": 1, "shortest_Å": 2.35, "mean_Å": 2.35}, "Ru": {"count": 3, "shortest_Å": 2.49, "mean_Å": 2.86}, "Ta": {"count": 7, "shortest_Å": 2.62, "mean_Å": 2.91}}, "charge_e": -0.6, "volume_Å³": 17.0, "moment_μB": 0.0}, "jump_Å": 3.0, "neighbours_left_behind": 9, "other_atoms_that_moved_over_1_Å": ["N 1.7", "N 1.2"], "band": [[0.0, 0.0], [0.2, 0.39], [0.7, 1.52], [1.7, 2.49], [2.3, 2.29], [2.8, 1.71], [3.0, 1.03]], "other_bands'_tops_eV": ["2.96", "2.74 (unfinished)", "3.11 (unfinished)"], "moved_with_spin": false, "rise_in_the_cell's_pressure_from_start_to_top_GPa": 0.94}}, {"cell": 3, "solution_energy_eV": {"r²SCAN": 2.68, "PBEsol": 2.42, "RPBE": 2.55}, "barrier_eV": {"r²SCAN": 1.54, "PBEsol": 1.29, "RPBE": 1.46}, "top_over_the_element_eV": {"r²SCAN": 4.21, "PBEsol": 3.71, "RPBE": 4.01}, "end_over_start_eV": {"r²SCAN": 0.75, "PBEsol": 0.66, "RPBE": 0.71}, "log10_of_the_hop's_rate_per_s": {"100 °C": {"r²SCAN": -7.9, "PBEsol": -4.5, "RPBE": -6.8, "spread": 3.4}, "400 °C": {"r²SCAN": 1.6, "PBEsol": 3.5, "RPBE": 2.3, "spread": 1.9}}, "in_r²SCAN": {"start's_distance_from_the_void_Å": 0.6, "at_the_start": {"neighbours": {"Ru": {"count": 2, "shortest_Å": 2.52, "mean_Å": 2.55}, "Ta": {"count": 7, "shortest_Å": 2.56, "mean_Å": 2.8}}, "charge_e": -0.79, "volume_Å³": 16.6, "moment_μB": 0.0, "atoms_near": "Ru 0.53 1.68 -1.80; Ta -0.81 1.69 1.75; Ru 0.19 -2.56 0.27; Ta 1.58 -0.44 2.01; Ta -0.83 -0.94 -2.29; Ta 2.38 -0.87 -1.15; N -2.46 0.28 1.31; N 2.81 0.40 0.37; Ta -2.27 -1.70 0.41; Ta -2.51 1.40 -0.54; N -2.55 -0.52 -1.33; N -0.24 -0.05 3.04; Ta 2.15 2.35 0.48; N -1.51 2.14 -2.22; N 0.67 3.39 -0.57; N -1.65 3.12 0.44"}, "host_atoms_displaced_over_1_Å_at_the_start": {"N": 1}, "rise_in_the_cell's_pressure_on_insertion_GPa": 3.35, "estimated_change_at_a_relaxed_volume_eV": {"solution_energy": -0.21, "barrier": 0.05}, "at_the_top": {"neighbours": {"N": {"count": 1, "shortest_Å": 2.19, "mean_Å": 2.19}, "Ru": {"count": 3, "shortest_Å": 2.46, "mean_Å": 2.91}, "Ta": {"count": 7, "shortest_Å": 2.62, "mean_Å": 2.92}}, "charge_e": -0.54, "volume_Å³": 17.0, "moment_μB": 0.0, "atoms_near": "N -1.84 0.95 0.71; Ru 1.05 -2.22 -0.04; Ta 0.11 -0.36 -2.60; Ta -0.14 2.38 1.12; Ta 2.20 0.23 1.54; Ta -2.48 -0.80 -0.87; N 0.54 1.01 2.68; Ta -1.81 2.05 -1.17; Ru 1.15 1.98 -2.02; N -1.79 0.36 -2.52; Ru 0.15 -1.98 2.53; Ta -1.52 0.65 2.91; Ta 3.04 -0.32 -1.56; N 3.38 0.97 -0.09"}, "moving_most_across_the_top": "the guest", "at_the_end": {"neighbours": {"Ru": {"count": 5, "shortest_Å": 2.48, "mean_Å": 2.69}, "Ta": {"count": 6, "shortest_Å": 2.75, "mean_Å": 3.08}}, "charge_e": -0.51, "volume_Å³": 17.1, "moment_μB": 0.0}, "jump_Å": 3.49, "neighbours_left_behind": 6, "other_atoms_that_moved_over_1_Å": ["Ru 2.0"], "band": [[0.0, 0.0], [0.0, 0.0], [0.2, 0.51], [0.5, 1.31], [1.0, 1.5], [1.8, 0.56], [2.1, 0.36], [2.7, 0.7], [2.9, 0.74], [3.2, 0.62], [3.5, 0.48]], "band's_warnings": ["neb_end_point"], "other_bands'_tops_eV": ["1.50", "1.50", "2.61 (unfinished)", "2.81 (unfinished)"], "moved_with_spin": false, "rise_in_the_cell's_pressure_from_start_to_top_GPa": -0.43}}], "run_times": ["a search for paths on the learned potential PET-MAD-S 1.6 (109 atoms): 3,696 s on 16 vCPUs (AMD EPYC).", "r²SCAN relaxations and elastic bands in our DFT code, for a guest in a void, 5 runs (109 atoms): 402 to 3,442 s each on 16 vCPUs (AMD EPYC, AMD EPYC 9755, Intel Xeon, Intel Xeon 6975P-C).", "searches for saddles and their ends with a learned potential, and not DFT, 6 runs (109 atoms): 29 to 171 s each on one shared H100.", "r²SCAN relaxations and elastic bands in our DFT code, for a guest in a void, 7 runs (109 atoms): 76 to 142 s each on one H100.", "searches for lower electronic states, and single points in r²SCAN, PBEsol and RPBE, in our DFT code, 7 runs (108 to 109 atoms): 48 to 173 s each on one H100.", "r²SCAN relaxation of an element's crystal in our DFT code (1 atoms): 8 s on 8 vCPUs (AMD EPYC).", "PBEsol relaxation of an element's crystal in our DFT code (1 atoms): 6 s on 8 vCPUs (AMD EPYC).", "RPBE relaxation of an element's crystal in our DFT code (1 atoms): 7 s on 8 vCPUs (AMD EPYC).", "searches for lower electronic states, and single points in r²SCAN, PBEsol and RPBE, in our DFT code, 2 runs (108 atoms): 45 to 55 s each on one H200."]}